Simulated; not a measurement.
{"formula": "Rh4PdB2", "space_group": "Ima2", "property": "electric field gradients and quadrupole couplings", "method": {"name": "r²SCAN", "program": "our DFT code", "known_error": "In our tests on 74 crystals, none a known magnet or with a U, 83 quadrupole couplings lay typically 10% from the measured ones, but small ones can be far off, and in four salts with nearly degenerate d orbitals Fe's Mössbauer splittings were mostly 1.6 to 3 times too large."}, "notes": ["The gradients are for atoms at rest. Vzz is the tensor's principal value of largest size. A coupling is the size of eQVzz/h, for the isotope's tabulated quadrupole moment Q (Stone, IAEA, INDC(NDS)-0833, 2021). A site's number counts its element's sites in the structure's order.", "The gradient at Pd is what is left of large parts that cancel. In our repeats of gradients over 0.3 × 10²¹ V/m² that passed our other checks, our DFT code's and VASP's sizes differed by over a quarter at 3 of 36 sites of Pd and 12 of 55 of Pt.", "The gradients are those of the magnetic state, whose order, uneven filling of the orbitals or slight distortion can give a site a gradient or an asymmetry that the structure's symmetry forbids. Where it makes a site's atoms differ, the largest is given. An NQR line leaves out the hyperfine field of that order, which would split it."], "caution": "Some of these results are doubtful; see the notes after them.", "values": {"sites": {"Rh1": {"Vzz_1e21_V_per_m2": 1.43, "asymmetry": 0.77}, "Rh2": {"Vzz_1e21_V_per_m2": 1.54, "asymmetry": 0.36}, "Rh3": {"Vzz_1e21_V_per_m2": -1.83, "asymmetry": 0.69}, "Pd": {"Vzz_1e21_V_per_m2": 1.78, "asymmetry": 0.77, "isotope": "105Pd", "quadrupole_coupling_size_MHz": 28.4, "highest_NQR_line_MHz": 7.8}, "B1": {"Vzz_1e21_V_per_m2": 0.53, "asymmetry": 0.88, "Vzz_axis": "at 76° to its shortest bond (to Rh)", "isotope": "11B", "quadrupole_coupling_size_MHz": 0.522, "highest_NQR_line_MHz": 0.292}, "B2": {"Vzz_1e21_V_per_m2": 0.51, "asymmetry": 0.58, "Vzz_axis": "at 71° to its shortest bond (to Rh)", "isotope": "11B", "quadrupole_coupling_size_MHz": 0.497, "highest_NQR_line_MHz": 0.262}}}, "structure": {"cell": {"a": 5.631, "b": 12.555, "c": 4.817}, "sites": [["Rh", "4b", 0.25, 0.003, 0], ["Rh", "4b", 0.25, 0.6075, 0.0005], ["Rh", "8c", 0.013, 0.1871, 0.0043], ["Pd", "4b", 0.25, 0.1139, 0.5121], ["B", "4a", 0, 0, 0.3208], ["B", "4b", 0.25, 0.7488, 0.2553]], "relaxed_in": "r²SCAN", "starting_structure": "a calculated one from the Alexandria database"}, "ground_state": {"method": "r²SCAN", "program": "our DFT code", "energy_above_hull_meV_per_atom": 99, "magnetic_order": "ferromagnetic", "kind_of_order_is_decided_in_this_method": false}, "notes_on_the_results": {"notes": ["By Löwdin's projections, B1's p orbital along the axis of Vzz holds 0.79 electrons, and the two across it 0.82 each on average; B2's p orbital along the axis of Vzz holds 0.76 electrons, and the two across it 0.84 each on average. These counts move charge from anions to cations, so they compare only between sites with like neighbours, and to about 0.03 electron. In our tests an imbalance of under 0.2 electron followed the gradient poorly.", "At Rh1, Rh2, Rh3 and Pd, a coarser mesh of k-points may change the gradient by up to a quarter, or by 0.04 × 10²¹ V/m² where it is small.", "Where the asymmetry is near 1, Vzz's sign and axis say little.", "The remaining notes are on the crystal's structure and ground state.", "The magnetic order is undecided, since the lowest states are too close to rank with confidence. DFT often gives a metal weak moments that the real one lacks, so this one's may not be real."]}, "run_times": {"this_property": ["Our DFT code, r²SCAN single point with electric field gradients, 2 runs (14 atoms, spin-polarised): 89 s (480 k-points) and 1.9 min (1,125 k-points) on 16 vCPUs.", "Our DFT code, r²SCAN single point (14 atoms, 480 k-points, spin-polarised): 52 s on 16 vCPUs (AMD EPYC).", "Together these used 67 vCPU-minutes."]}}